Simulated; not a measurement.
{"formula": "Rb3AcSb2O6", "space_group": "P-3m1", "property": "electric field gradients and quadrupole couplings", "method": {"name": "r²SCAN", "program": "dft", "known_error": "In our tests on 74 crystals, 83 quadrupole couplings of various elements lay typically 10% from the measured ones, and within 25% four times in five, though small ones can be far off."}, "notes": ["The gradients are for atoms at rest. Vzz is the tensor's principal value of largest size. A coupling is the size of eQVzz/h, for the isotope's tabulated quadrupole moment Q (Stone, IAEA, INDC(NDS)-0833, 2021). A site's number counts its element's sites in the structure's order.", "Spin–orbit coupling is left out, which can move the gradients at and beside Sb. In our tests it moved some heavy elements' by next to nothing, and Bi's in Bi₂Se₃ by over half.", "We haven't compared a gradient at Ac with measurement, so the known error doesn't cover it.", "The remaining notes are on the crystal's structure and ground state.", "The gap in r²SCAN is typically 20 to 30% too narrow, by our tests."], "structure": {"cell": {"a": 6.374, "c": 7.58}, "sites": [["Rb", "1a", 0, 0, 0], ["Rb", "2d", "1/3", "2/3", 0.3486], ["Ac", "1b", 0, 0, 0.5], ["Sb", "2d", "1/3", "2/3", 0.8195], ["O", "6i", 0.18, 0.82, 0.6954]], "relaxed_in": "r²SCAN", "starting_structure": "a calculated one from the Alexandria database"}, "values": {"sites": {"Rb1": {"Vzz_1e21_V_per_m2": -5.96, "asymmetry": 0.0, "isotope": "87Rb", "quadrupole_coupling_size_MHz": 19.2, "highest_NQR_line_MHz": 9.61}, "Rb2": {"Vzz_1e21_V_per_m2": 1.32, "asymmetry": 0.0, "isotope": "87Rb", "quadrupole_coupling_size_MHz": 4.25, "highest_NQR_line_MHz": 2.13}, "Ac": {"Vzz_1e21_V_per_m2": -8.54, "asymmetry": 0.0}, "Sb": {"Vzz_1e21_V_per_m2": -30.6, "asymmetry": 0.0, "Vzz_axis": "along c", "isotope": "121Sb", "quadrupole_coupling_size_MHz": 402, "highest_NQR_line_MHz": 120}, "O": {"Vzz_1e21_V_per_m2": 7.09, "asymmetry": 0.16, "isotope": "17O", "quadrupole_coupling_size_MHz": 4.39, "highest_NQR_line_MHz": 1.31}}}, "ground_state": {"method": "r²SCAN", "program": "dft", "energy_above_hull_meV_per_atom": 0, "magnetic_order": "none"}, "notes_on_the_results": {"notes": ["By Löwdin's projections, Sb's p orbital along the axis of Vzz holds 1.02 electrons, and the two across it 0.60 each on average. These counts move charge from anions to cations, so they compare only between sites with like neighbours, and to about 0.03 electron. In our tests such counts followed large changes of a gradient, but not always those of about 10%."]}, "run_times": {"this_property": ["r²SCAN single point with electric field gradients (12 atoms, 144 k-points): 25 s on 4 vCPUs (Intel Xeon).", "r²SCAN single point (12 atoms, 144 k-points): 34 s on 4 vCPUs (Intel Xeon).", "Together these used 3.9 vCPU-minutes."]}}